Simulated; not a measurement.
{"formula": "Zn3Ga2Cr12S24", "space_group": "I-4m2", "property": "phonon spectrum", "method": {"name": "harmonic phonons by finite displacements in r²SCAN", "program": "The DFT code for the forces and phonopy 4.13 for the interpolation, with our own scripts for the force constants and sums", "known_error": "In our tests of r²SCAN on magnetic insulators, mostly with a U, the highest optical frequency at Γ, without any longitudinal shift, was typically 1% from the measured one and at worst 35% (17 crystals), and the entropy, which lacks the spins' part, up to 22% too low (4)."}, "notes": ["The force constants are from frozen waves at 4 distinct wavevectors, on a superlattice that is at least 14 Å across.", "The LO–TO splitting is from Born charges and ε∞ found by perturbation theory with PBEsol+U, on the crystal as relaxed in PBEsol+U, with a U of 2.8 eV on Cr, so the longitudinal modes and the highest frequency are less sure than the rest.", "The sums over the modes are given whether or not the crystal survives to each temperature, and leave out anharmonicity, thermal expansion and the spins' part.", "The forces are those of its calculated ferrimagnetic order at 0 K.", "An instability between the calculated wavevectors could be missed, as could a weak one to a uniform strain.", "The Debye temperature is that of a Debye spectrum with the same mean frequency, and can lie far from the usual one, which rests on the sound waves.", "The dispersion's lines are in the reciprocal axes of the conventional cell, and run from Γ up to the wave that doubles the primitive cell. A point with * is interpolated, which is least sure for the lowest branches, and can make a real mode imaginary. At ζ = 0 the longitudinal modes have their shift for that direction. Only the lowest and the highest modes are listed, and … stands for the rest.", "Wavevectors q are in the reciprocal axes of the conventional cell.", "The remaining notes are on the crystal's structure and ground state.", "r²SCAN can choose the wrong magnetic order, or give one to a crystal that really has none."], "caution": "The crystal's structure or ground state is in some doubt; see the notes after the results.", "structure": {"cell": {"a": 7.064, "c": 29.914}, "sites": [["Zn", "2a", 0, 0, 0], ["Zn", "4f", 0, 0.5, 0.0826], ["Ga", "4e", 0, 0, 0.3305], ["Cr", "8i", 0.2376, 0, 0.7932], ["Cr", "8i", 0.2478, 0, 0.126], ["Cr", "8i", 0.2503, 0, 0.4579], ["S", "8i", 0.2302, 0, 0.5381], ["S", "8i", 0.2302, 0, 0.8728], ["S", "8i", 0.2313, 0, 0.2046], ["S", "8i", 0.2645, 0, 0.3766], ["S", "8i", 0.268, 0, 0.7117], ["S", "8i", 0.2698, 0, 0.0446]], "relaxed_in": "r²SCAN", "starting_structure": "a guess, made by putting other elements into another crystal's structure, and relaxing or resizing it with learned potentials"}, "values": {"has_imaginary_modes": false, "highest_frequency_cm-1": 399, "optical_frequencies_at_gamma_cm-1": [70, 70, 76, 76, 112, 118, 118, 119, 119, 123, 127, 127, 129, 131, 131, 132, 134, 136, 136, 138, 138, 138, 141, 141, 152, 154, 154, 157, 161, 161, 187, 190, 190, 190, 192, 201, 202, 206, 213, 213, 226, 230, 234, 234, 237, 241, 241, 245, 247, 251, 251, 252, 252, 255, 256, 261, 264, 264, 271, 274, 276, 276, 289, 289, 292, 296, 296, 297, 298, 298, 300, 302, 302, 304, 304, 308, 308, 309, 309, 310, 310, 311, 313, 314, 316, 319, 321, 327, 327, 329, 329, 331, 331, 332, 336, 339, 339, 347, 347, 347, 352, 352, 353, 354, 355, 365, 365, 366, 366, 369, 369, 371, 374, 374, 378, 378, 379, 382, 388, 389], "frequencies_at_zone_boundary_cm-1": {"q = (0, 0, 1)": [38, 38, 41, 41, 60, 68, 91, 91, 112, 112, 123, 124, 124, 127, 127, 127, 127, 131, 132, 135, 135, 137, 139, 141, 143, 143, 145, 146, 146, 162, 166, 172, 172, 180, 183, 183, 184, 196, 198, 202, 208, 216, 216, 227, 228, 230, 230, 237, 240, 244, 247, 248, 248, 250, 253, 255, 256, 256, 261, 261, 262, 276, 276, 280, 281, 281, 290, 290, 294, 294, 297, 297, 298, 301, 301, 303, 304, 306, 308, 309, 310, 310, 310, 310, 311, 311, 312, 314, 315, 326, 327, 327, 328, 328, 331, 331, 339, 341, 341, 345, 345, 347, 347, 352, 352, 354, 355, 356, 364, 364, 367, 368, 368, 369, 372, 373, 373, 378, 379, 385, 388, 391, 392], "q = (1/2, 0, 1/2)": [70, 76, 76, 77, 78, 81, 98, 100, 102, 104, 110, 117, 122, 124, 125, 128, 129, 130, 130, 133, 135, 138, 140, 142, 148, 150, 150, 159, 161, 169, 170, 173, 176, 178, 183, 185, 187, 191, 198, 202, 203, 204, 208, 216, 223, 224, 227, 228, 247, 247, 250, 251, 251, 254, 255, 257, 260, 261, 262, 263, 264, 269, 273, 273, 281, 287, 289, 290, 291, 292, 294, 294, 297, 298, 299, 301, 302, 304, 304, 305, 308, 311, 312, 312, 313, 314, 315, 316, 326, 327, 327, 328, 328, 329, 330, 332, 334, 334, 336, 341, 342, 350, 350, 350, 354, 355, 355, 358, 358, 360, 361, 363, 364, 365, 366, 373, 374, 379, 381, 386, 394, 394, 399], "q = (1/2, 1/2, 0)": [90, 94, 97, 98, 99, 100, 109, 109, 110, 113, 115, 116, 118, 125, 125, 125, 129, 129, 129, 133, 139, 151, 154, 156, 157, 160, 163, 165, 172, 173, 176, 178, 179, 182, 183, 187, 187, 190, 190, 190, 190, 195, 196, 198, 200, 217, 217, 226, 228, 229, 233, 249, 252, 252, 257, 258, 261, 263, 266, 266, 269, 273, 283, 283, 285, 288, 289, 289, 289, 294, 294, 296, 297, 298, 298, 300, 301, 302, 307, 308, 309, 310, 310, 311, 313, 313, 313, 325, 326, 329, 329, 330, 331, 331, 335, 337, 339, 344, 344, 345, 346, 347, 347, 349, 350, 350, 354, 356, 360, 361, 361, 363, 365, 366, 367, 370, 371, 373, 374, 376, 376, 377, 396]}, "dispersion_cm-1": {"(ζ, 0, 0)": {"ζ = 0": [0, 0, 0, 70, 70, 76, 76, 112, 118, 118, 119, 120, 123, 127, 127, 129, 131, 131, 132, "…", 379, 382, 385, 388, 389], "ζ = 1/2*": [70, 75, 76, 77, 77, 81, 99, 100, 103, 105, 106, 118, 122, 125, 126, "…", 381, 385, 394, 394, 399], "ζ = 1": [38, 38, 41, 41, 60, 68, 91, 91, 112, 112, 123, 124, 124, 127, 127, 127, 127, 131, 132, 135, 135, 137, 139, "…", 379, 385, 388, 391, 392]}, "(ζ, ζ, 0)": {"ζ = 0": [0, 0, 0, 70, 70, 76, 76, 112, 118, 118, 119, 120, 123, 127, 127, 129, 131, 131, 132, "…", 379, 382, 385, 388, 389], "ζ = 1/4*": [57, 59, 83, 86, 91, 94, 94, 102, 105, 116, 118, 121, 123, 123, 126, 126, "…", 378, 381, 387, 391, 393], "ζ = 1/2": [90, 94, 97, 98, 99, 100, 109, 109, 110, 113, 115, 116, 118, 125, 125, "…", 373, 374, 376, 376, 377, 396]}, "(0, 0, ζ)": {"ζ = 0": [0, 0, 0, 70, 70, 76, 76, 112, 118, 118, 119, 119, 123, 127, 127, 129, 131, 131, 132, 135, 136, 136, 138, 138, 138, "…", 379, 382, 387, 388, 389], "ζ = 1/2*": [20, 20, 32, 57, 57, 85, 85, 93, 114, 114, 122, 122, 123, 127, 127, 128, 130, 130, 133, 135, 135, 138, 139, "…", 379, 384, 387, 389, 390], "ζ = 1": [38, 38, 41, 41, 60, 68, 91, 91, 112, 112, 123, 124, 124, 127, 127, 127, 127, 131, 132, 135, 135, 137, 139, "…", 379, 385, 388, 391, 392]}}, "density_of_states": {"bin_width_cm-1": 20, "percent_of_modes": [0, 0, 1, 2, 3, 5, 9, 5, 4, 5, 4, 3, 7, 6, 8, 11, 9, 8, 8, 3]}, "mean_frequency_cm-1": 252, "mean_frequency_by_element_cm-1": {"Zn": 152, "Ga": 180, "Cr": 237, "S": 277}, "debye_temperature_of_the_mean_frequency_K": 483, "widest_gap_cm-1": 0, "zero_point_energy_meV_per_atom": 46.8, "vibrational_free_energy_meV_per_atom": {"50 K": 47, "100 K": 45, "200 K": 34, "298 K": 13, "600 K": -90, "1000 K": -284}, "vibrational_entropy_J_per_K_mol_atoms": {"50 K": 1.2, "100 K": 5.6, "200 K": 15.8, "298 K": 24.0, "600 K": 40.2, "1000 K": 52.7}, "isochoric_heat_capacity_J_per_K_mol_atoms": {"50 K": 3.1, "100 K": 10.2, "200 K": 18.8, "298 K": 21.8, "600 K": 24.1, "1000 K": 24.6}, "isochoric_specific_heat_at_298_K_J_per_g_K": 0.518, "mean_on_site_force_constant_N_per_m": {"Zn": 106, "Ga": 164, "Cr": 198, "S": 158}, "rms_displacement_along_one_axis_at_298_K_Å": {"Zn": 0.088, "Ga": 0.079, "Cr": 0.075, "S": 0.078}, "rms_displacement_along_one_axis_at_0_K_Å": {"Zn": 0.045, "Ga": 0.041, "Cr": 0.041, "S": 0.047}, "rms_displacement_by_axis_at_298_K_Å": {"Zn": {"c": 0.089, "perpendicular to c": 0.088}, "Ga": {"c": 0.079, "perpendicular to c": 0.079}, "Cr": {"c": 0.075, "perpendicular to c": 0.074}, "S": {"c": 0.079, "perpendicular to c": 0.078}}}, "ground_state": {"method": "r²SCAN", "program": "dft", "energy_above_hull_meV_per_atom": 0, "magnetic_order": "ferrimagnetic", "kind_of_order_is_decided_in_this_method": false}, "notes_on_the_results": {"notes": ["The optical frequencies at Γ are without the shift of the longitudinal modes, which takes none above the highest.", "The zone's boundary is listed only where a wave doubles the cell. The softest mode there has 42% of its kinetic energy on S, 34% on Cr and 19% on Zn, and moves the atoms mostly perpendicular to c.", "The spectrum has no gap wider than 6 cm⁻¹.", "The remaining notes are on the crystal's structure and ground state.", "The magnetic order is undecided, since the lowest states are too close to rank with confidence.", "The gap depends on the order: in r²SCAN and on the same k-points, another state, with opposed spins and no net moment, has a gap that is 0.44 eV wider.", "Without a U, the gap in r²SCAN of a compound with moments on an open d shell can be several times too narrow."]}, "run_times": {"this_property": ["r²SCAN single point, 169 runs (spin-polarised): from 50 s (41 atoms, 72 k-points) to 12 min (82 atoms, 36 k-points) on 16 vCPUs, summing to 14 h.", "PBEsol+U single point (41 atoms, 25 k-points, spin-polarised): 29 s on 4 vCPUs (AMD EPYC).", "PBEsol+U single point, 2 runs (41 atoms, spin-polarised): 30 s (64 k-points) and 46 s (72 k-points) on 16 vCPUs (Intel Xeon).", "PBEsol+U relaxation (41 atoms, 25 k-points, spin-polarised, 5 steps): 41 s on 16 vCPUs (AMD EPYC).", "PBEsol+U single point with band energies, 2 runs (41 atoms, 64 k-points, spin-polarised): 58 s (bands at 50 k-points) and 64 s (bands at 13 k-points) on 16 vCPUs.", "PBEsol+U DFPT permittivity and Born charges with their ground state (41 atoms, 75 k-points, further k-points of its own for the field's response, spin-polarised): 6.4 min on 16 vCPUs (Intel Xeon).", "phonopy, phonon spectrum and thermal properties from given force constants (41 atoms): 21 s on 4 vCPUs (Intel Xeon).", "phonopy, phonon density of states from given force constants (41 atoms): 4 s on 4 vCPUs (Intel Xeon).", "phonopy, phonon dispersion from given force constants (41 atoms): 2 s on 4 vCPUs (Intel Xeon).", "Together these used 227 vCPU-hours."]}}